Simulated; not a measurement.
{"formula": "Mg3NpZr2N6", "space_group": "C2/m", "property": "relaxed structure and formation energy", "method": {"name": "r²SCAN", "program": "dft", "known_error": "On compounds of Pa to Cm in our tests, with or without rVV10, it missed over 50 measured formation enthalpies by 0.07 to 0.08 eV per atom and 147 volumes by 2.2% on average."}, "notes": ["A learned potential took the relaxation's first steps, and DFT finished it. No distortion of lower symmetry was looked for, except any that an order of spins or orbitals brings, so the crystal may be unstable against one.", "The values with spin–orbit coupling rest on a further run, with no atom moved and the spins started along c. All the others leave it out. With Pa to Cm we haven't tested the coupling's effect on the formation energy against measurement, and it can differ much between functionals and between programs.", "The hull is built from a list of measured and predicted phases of these elements, in the same method. Most of those were relaxed by a learned potential and then loosely by DFT, which in a few left the potential's cell as it was.", "In our tests the cohesive energies of 22 transition metals missed by 0.4 eV per atom on average, and a compound carries its elements' errors in proportion.", "In our tests the cohesive energies of Th to Cm missed by up to 1 eV per atom.", "A label such as Mg1 counts that element's sites, in the structure's order.", "Our list of phases has no other structure of this formula, so none was compared.", "A partly filled 5f shell has several states in r²SCAN, and a calculation can end in one that is up to 0.1 eV per atom above the lowest, with another gap and another ranking of the magnetic orders.", "The moments on neptunium are the spins alone, without the orbital moment, which opposes the spin and is usually as large or larger. The real moments on neptunium, and their order, may be quite different, or they may vanish.", "Neptunium has no stable isotope, so this crystal is radioactive.", "Its two gaps alone don't show whether spin–orbit coupling has inverted the bands.", "With spin–orbit coupling a gap in r²SCAN is usually too narrow, unless the bands are inverted, so it needn't be nearer the real one than the gap without.", "r²SCAN can choose the wrong magnetic order, or give one to a crystal that really has none."], "values": {"formation_energy_eV_per_atom": -1.474, "energy_above_hull_meV_per_atom": 48, "cohesive_energy_eV_per_atom": 5.61, "band_gap_eV": 0.36, "gap_is_direct": false, "least_direct_gap_eV": 0.38, "density_g_per_cm3": 6.62, "volume_Å3_per_atom": 12.06, "magnetic_order": "antiferromagnetic", "kind_of_order_is_decided_in_this_method": true, "net_moment_μB_per_formula_unit": 0.0, "formation_energy_with_spin_orbit_eV_per_atom": -1.479, "band_gap_with_spin_orbit_eV": 0.2, "dimensions_of_bonding": 3, "is_polar": false, "nearest_neighbours_Å": {"Zr–N": 2.22, "Mg–N": 2.23, "Np–N": 2.31}, "neighbours": {"Mg1": "6 N (4 at 2.27 and 2 at 2.37 Å) [MgN₆ octahedron]", "Mg2": "6 N at 2.23 to 2.47 Å [MgN₆ octahedron, uneven bonds]", "Np": "6 N (4 at 2.31 and 2 at 2.32 Å), 6 Mg (2 at 3.20 and 4 at 3.26 Å), 2 Np at 3.26 Å and 4 Zr at 3.33 Å [NpN₆ octahedron, angles 85 to 95°]", "Zr": "6 N at 2.22 to 2.26 Å, 6 Mg (3 at 3.16, 2 at 3.21 and 1 at 3.25 Å), 4 Zr (2 at 3.21 and 2 at 3.26 Å) and 2 Np at 3.33 Å [ZrN₆ octahedron, angles 87 to 94°]", "N1": "3 Mg (1 at 2.23 and 2 at 2.35 Å), 2 Zr at 2.26 Å and 1 Np at 2.32 Å", "N2": "3 Zr (1 at 2.22 and 2 at 2.24 Å) and 3 Mg (2 at 2.31 and 1 at 2.37 Å)", "N3": "1 Zr at 2.25 Å, 3 Mg (2 at 2.27 and 1 at 2.47 Å) and 2 Np at 2.31 Å"}, "shortest_distances_of_other_pairs_Å": {"Mg–Mg": 3.2}, "lowest_mixture_of_other_formulas": [{"formula": "MgZrN2", "space_group": "I4_1/amd", "share_of_atoms": 0.667, "formation_energy_eV_per_atom": -1.609, "structure_is_from": "the Materials Project"}, {"formula": "Mg3NpN4", "space_group": "I4/mmm", "share_of_atoms": 0.222, "formation_energy_eV_per_atom": -1.246, "structure_is_by_analogy": true}, {"formula": "NpN", "space_group": "Fm-3m", "share_of_atoms": 0.111, "formation_energy_eV_per_atom": -1.555, "structure_is_from": "the Materials Project"}], "energy_above_that_mixture_meV_per_atom": 48}, "structure": {"cell": {"a": 14.108, "b": 3.264, "c": 6.403, "beta": 101.03}, "sites": [["Mg", "2a", 0, 0, 0], ["Mg", "4i", 0.3284, 0, 0.6653], ["Np", "2c", 0, 0, 0.5], ["Zr", "4i", 0.3313, 0, 0.1596], ["N", "4i", 0.1673, 0, 0.5965], ["N", "4i", 0.1712, 0, 0.08], ["N", "4i", 0.4934, 0, 0.2429]], "relaxed_in": "r²SCAN", "before_relaxation": {"source": "a calculated one from the Alexandria database", "space_group": "C2/m", "cell": {"a": 14.032, "b": 3.273, "c": 6.452, "beta": 101.73}, "sites": [["Mg", "2a", 0, 0, 0], ["Mg", "4i", 0.3306, 0, 0.6662], ["Np", "2c", 0, 0, 0.5], ["Zr", "4i", 0.3311, 0, 0.1584], ["N", "4i", 0.1645, 0, 0.5907], ["N", "4i", 0.169, 0, 0.0818], ["N", "4i", 0.4971, 0, 0.25]]}}, "notes_on_the_results": {"notes": ["Through its 6 N, Mg1 shares edges with 6 Mg, 2 Np and 4 Zr, and corners with 4 Np and 2 Zr. Through its 6 N, Mg2 shares edges with 6 Mg, 2 Np and 4 Zr, and corners with 1 Np and 5 Zr. Through its 6 N, Np shares edges with 6 Mg, 2 Np and 4 Zr, and corners with 6 Mg. Through its 6 N, Zr shares edges with 6 Mg, 2 Np and 4 Zr, and corners with 6 Mg.", "The formation energy is relative to hcp Mg, α-Np, ω-Zr (lower in r²SCAN than its usual form) and N₂ molecules.", "Its gap is called direct or indirect in the zone of the magnetic cell, which is twice as large as the crystal's primitive cell and folds its bands. r²SCAN puts the filled 5f levels of neptunium too high and the empty ones too low, so the real gap may be much wider than r²SCAN's."]}, "run_times": {"relaxation_and_ground_state": ["The learned potential PET-OMat, first guess at the structure, which DFT may not use (12 atoms): 8 s on 4 vCPUs (AMD EPYC).", "r²SCAN single point, 2 runs (12 atoms): 19 s (240 k-points, light settings) and 57 s (80 k-points, spin-polarised) on 4 vCPUs (Intel Xeon).", "r²SCAN single point, 14 runs (spin-polarised): from 23 s (12 atoms, 288 k-points, light settings) to 3.6 min (24 atoms, 144 k-points) on 16 vCPUs, summing to 18 min.", "r²SCAN relaxation, 4 runs (spin-polarised): from 3.2 min (24 atoms, 140 k-points, 8 steps) to 10 min (24 atoms, 80 k-points, 8 steps) on 16 vCPUs (Intel Xeon), summing to 22 min.", "r²SCAN single point with band energies, 3 runs (24 atoms, spin-polarised): from 12 s (48 k-points, bands at 13 k-points) to 39 s (144 k-points, bands at 146 k-points) on 16 vCPUs (AMD EPYC), summing to 75 s.", "r²SCAN+SOC single point with band energies, 2 runs (24 atoms, 48 k-points): 4.0 min (bands at 13 k-points) and 8.2 min (with a search for the band edges over many further k-points) on 16 vCPUs.", "Together these used 14 vCPU-hours."]}}